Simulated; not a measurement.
{"formula": "MgWO4", "space_group": "P2/c", "property": "relaxed structure and ground state", "method": {"name": "B3LYP", "program": "dft", "in_general": "The crystal is relaxed with density functional theory in a plane-wave PAW code, using B3LYP, a hybrid functional that was fitted to molecules, with a fifth of exact exchange, with spin. DFT starts from a learned potential's guess (PET-MAD or PET-OMat) where that lies near the starting structure, and from the starting structure too where the guess goes far. A few collinear magnetic orders are tried wherever a moment survives, and the relaxation keeps the starting symmetry unless such an order lowers it. All this is at 0 K, for perfectly ordered crystals, without zero-point energy, spin–orbit coupling, a Hubbard U or long-range dispersion forces. Here r²SCAN relaxes each crystal first and searches its magnetic orders. B3LYP then relaxes it again on a coarser k-mesh, and its energy is corrected to the usual mesh by the change that r²SCAN shows between the two. In HSE06, where we tested it, that leaves an error of about 2 meV per atom in an insulator, and up to 20 in a metal. Where both functionals give a crystal no moments and a gap of over 0.15 eV, and r²SCAN shows that the coarser mesh displaces its structure, that is corrected in the same way."}, "structure": {"cell": {"a": 4.714, "b": 5.739, "c": 4.959, "beta": 90.63}, "sites": [["Mg", "2e", 0, 0.1725, 0.25], ["W", "2f", 0.5, 0.682, 0.25], ["O", "4g", 0.2436, 0.1255, 0.6004], ["O", "4g", 0.2857, 0.3915, 0.0626]], "relaxed_in": "B3LYP", "starting_structure": "a measured one from the Crystallography Open Database", "before_relaxation": {"space_group": "P2/c", "cell": {"a": 4.695, "b": 5.683, "c": 4.937, "beta": 90.93}, "sites": [["Mg", "2e", 0, 0.175, 0.25], ["W", "2f", 0.5, 0.6818, 0.25], ["O", "4g", 0.245, 0.123, 0.599], ["O", "4g", 0.28, 0.394, 0.065]]}}, "values": {"volume_Å3_per_atom": 11.18, "density_g_per_cm3": 6.74, "formation_energy_eV_per_atom": -2.663, "band_gap_eV": 5.15, "least_direct_gap_eV": 5.2, "magnetic_order": "none"}, "measured": ["Measured at an unlisted temperature: a = 4.695 Å, b = 5.683 Å, c = 4.937 Å and β = 90.93° (Zeitschrift für Kristallographie 207, 193, 1993; COD 9013903). The relaxed volume is 1.9% larger. In the measured cell, the relaxed fractional coordinates put every atom within 0.04 Å of its measured place."], "notes_on_the_results": {"notes": ["Relaxed MgWO₄: space group P2/c, 12 atoms in the primitive cell, 11.18 Å³ per atom, 6.74 g/cm³", "Neighbours: Mg has 6 O (2 at 2.07, 2 at 2.09 and 2 at 2.19 Å) [MgO₆ octahedron, angles 78 to 105°]. W has 6 O (2 at 1.79, 2 at 1.91 and 2 at 2.15 Å) [WO₆ octahedron, uneven bonds, angles 74 to 104°]. O1 has 1 W at 1.79 Å and 2 Mg at 2.09 and 2.19 Å. O2 has 2 W at 1.91 and 2.15 Å and 1 Mg at 2.07 Å. The shortest Mg–Mg distance is 3.17 Å, W–W 3.24 Å and Mg–W 3.50 Å.", "Formation energy: −2.663 eV per atom, from hcp Mg (space group P6_3/mmc), bcc W (space group Im-3m) and O₂ molecules.", "Magnetism: no moments.", "r²SCAN had relaxed the crystal to 10.93 Å³ per atom.", "Band gap (B3LYP): 5.15 eV, indirect, from a point near k = (0.29, 0, −0.28) to the zone-boundary point k = (0, 0.5, 0). The least direct gap is 5.20 eV, at the zone-boundary point k = (0, 0.5, 0). On this structure r²SCAN's gap is 3.77 eV, from the zone-boundary point k = (0.5, 0, 0) to the zone-boundary point k = (0, 0.5, 0), and its least direct gap is 3.84 eV. Here k is in the reciprocal axes of the conventional cell."]}, "run_times": {"this_calculation": ["r²SCAN single point, 4 runs (12 atoms): from 4 s (36 k-points) to 16 s (72 k-points, spin-polarised) on 4 vCPUs (Intel Xeon), summing to 45 s.", "r²SCAN relaxation (12 atoms, 72 k-points, 6 steps): 22 s on 4 vCPUs (Intel Xeon).", "B3LYP relaxation (12 atoms, 36 k-points, 7 steps): 78 s on 16 vCPUs (Intel Xeon).", "r²SCAN single point with band energies (12 atoms, 72 k-points, bands at 139 k-points): 11 s on 16 vCPUs (Intel Xeon).", "r²SCAN single point with band energies, 2 runs (12 atoms, 72 k-points): 5 s (bands at 19 k-points) and 6 s (bands at 30 k-points) on 4 vCPUs (Intel Xeon).", "B3LYP single point with band energies (12 atoms, 48 k-points, bands at 5 k-points): 92 s on 16 vCPUs (Intel Xeon).", "Together these used 53 vCPU-minutes."]}}